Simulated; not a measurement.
{"formula": "C16H16Ag2F6N2O6S4", "space_group": "P-1", "property": "refractive index and optical absorption", "method": {"name": "r²SCAN+rVV10 by independent particles, moved to HSE06's gap, without excitons, local fields, phonons or spin–orbit coupling", "program": "dft", "known_error": "In our tests on 54 crystals with direct gaps over 1.2 eV, it missed the refractive index measured below the gap by 3% on average, while Abbe numbers were about a quarter too high, and absorption near the edge was often only half the measured."}, "notes": ["Local fields would lower the index and the absorption most for light polarised perpendicular to its layers. In our tests on four layered semiconductors, that index less the one within the layers was 0.2 to 0.6 too high, so a large birefringence may be half the real one, and a small one many times too small or of the wrong sign.", "The onsets share the error of HSE06's gap. In our tests on 80 compounds of Cu or Ag, HSE06 missed the measured gap by 0.35 eV on average, and was usually too narrow.", "Coordinates of k are in the reciprocal axes of the conventional cell.", "The remaining notes are on the crystal's structure and ground state.", "r²SCAN+rVV10 puts Cu's and Ag's filled d levels too high, so such a compound's gap is typically 0.6 to 1.1 eV too narrow, and can close."], "structure": {"cell": {"a": 5.611, "b": 9.755, "c": 10.908, "alpha": 93.4, "beta": 96.98, "gamma": 105.44}, "sites": [["Ag", "2i", 0.1016, 0.4287, 0.4133], ["C", "2i", 0.0057, 0.0789, 0.5104], ["C", "2i", 0.0368, 0.2656, 0.9244], ["C", "2i", 0.1167, 0.3442, 0.7263], ["C", "2i", 0.1398, 0.6582, 0.0765], ["C", "2i", 0.1687, 0.2672, 0.8248], ["C", "2i", 0.1754, 0.5819, 0.1767], ["C", "2i", 0.2689, 0.1663, 0.5629], ["C", "2i", 0.4623, 0.0896, 0.1839], ["O", "2i", 0.2115, 0.2551, 0.2669], ["O", "2i", 0.3575, 0.7096, 0.6359], ["O", "2i", 0.4433, 0.6386, 0.8455], ["N", "2i", 0.0517, 0.5813, 0.2748], ["H", "2i", 0.0735, 0.2073, 1.0026], ["H", "2i", 0.052, 0.8816, 0.577], ["H", "2i", 0.1241, 0.9075, 0.4257], ["H", "2i", 0.2449, 0.6549, 0], ["H", "2i", 0.3114, 0.2113, 0.8247], ["H", "2i", 0.3064, 0.5177, 0.1794], ["H", "2i", 0.3408, 0.1263, 0.6468], ["H", "2i", 0.3998, 0.1686, 0.4963], ["S", "2i", 0.294, 0.3545, 0.6004], ["S", "2i", 0.4701, 0.2702, 0.2489], ["F", "2i", 0.3082, 0.9187, 0.8288], ["F", "2i", 0.3206, 0.0552, 0.0727], ["F", "2i", 0.3668, -0.0083, 0.2594]], "relaxed_in": "r²SCAN+rVV10", "starting_structure": "a measured one from the Crystallography Open Database"}, "values": {"refractive_index_at_long_wavelengths": 1.73, "electronic_permittivity": 2.99, "refractive_index_at_589_nm": 1.76, "refractive_index_at_589_nm_by_polarisation": {"at 55° from b": 1.61, "at 36° from b": 1.81, "at 29° from c": 1.86}, "birefringence_at_long_wavelengths": 0.218, "birefringence_at_589_nm": 0.248, "abbe_number": 29, "onset_of_direct_absorption_at_1_per_μm_eV": 3.94, "onset_above_band_gap_eV": 0.02, "onset_of_direct_absorption_at_10_per_μm_eV": 5.1, "direct_absorption_at_589_nm_per_μm": 0, "efficiency_of_an_ideal_solar_cell_0.5_μm_thick_by_direct_absorption_percent": 0.1}, "ground_state": {"method": "r²SCAN+rVV10", "program": "dft", "energy_above_hull_meV_per_atom": 287, "magnetic_order": "none"}, "notes_on_the_results": {"notes": ["Every transition is moved up by 1.04 eV, which makes the least direct gap 3.92 eV, as in HSE06. That is also its band gap.", "The transition across r²SCAN+rVV10's least direct gap, at the zone-boundary point k = (0.5, −0.5, 0), is forbidden or nearly so: its Kane energy 2|p|²/m is under 0.01 eV. The first transition at that point whose mean Kane energy is 1 eV or more lies 1.87 eV higher.", "Some polarisation reaches 1 per μm at 3.92 eV, and at 4.58 eV all of them do, a spread of 0.66 eV. The first polarisation lies at 25° from c and the last at 50° from b, 88° apart.", "Up to 11 eV, the mean ε₂, smoothed, has 5 peaks, of which the lowest in energy and the most prominent are 0.40 at 4.1 eV, 2.0 at 5.4 eV, 2.1 at 5.9 eV and 2.2 at 7.2 eV.", "The remaining notes are on the crystal's structure and ground state.", "Its volume ends 6% smaller than in the measured structure from which it began. The calculation leaves out thermal and zero-point expansion."]}, "run_times": {"this_property": ["HSE06 single point with band energies (52 atoms, 16 k-points, bands at 4 k-points): 41 s on 32 vCPUs (AMD EPYC).", "r²SCAN+rVV10 single point with independent-particle optics, 2 runs (52 atoms, 40 k-points): 40 s (1 k-point for the optics, 75 empty bands) and 12 min (133 empty bands) on 16 vCPUs (AMD EPYC).", "Together these used 3.8 vCPU-hours."]}}